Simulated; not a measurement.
{"material": "an amorphous solid of 64.5% SiO₂, 35.5% Na₂O by moles", "nominal_atomic_percent": {"Na": 23.67, "O": 54.83, "Si": 21.5}, "how_its_cells_were_made": "The learned potential PET-MAD-S 1.6 cooled 6 melts of about 102 atoms (starting temperature 3400 to 4300 K) at 75 to 96 K/ps, with its pressure corrected to DFT's, to 45% of their starting temperature, and then to 300 K in a few ps. VASP, in r²SCAN+rVV10 without spin, then relaxed each glass's atoms and volume at 0 K. Springs kept the hot anions from pairing. So fast a quench leaves more disorder than a real glass has, and the composition may really crystallise or unmix.", "cell": "Number 3 of 6. One cell's values scatter about the glass's.", "atoms_in_the_cell": {"Na": 24, "O": 54, "Si": 21}, "structure": {"method": "A learned potential's quench, last relaxed in r²SCAN+rVV10 by our DFT code.", "cubic_cell_side_angstrom": 11.062, "positions_angstrom": {"Na": [[3.99, 4.98, 4.24], [8.7, 8.36, 0.87], [6.12, 2.44, 0.56], [7.79, 2.25, 6.96], [9.88, 7.63, 8.89], [8.9, 5.28, 0.9], [10.09, 10.81, 8.06], [0.61, 4.95, 2.01], [2.0, 1.98, 2.68], [2.81, 0.24, 9.47], [3.2, 6.53, 7.77], [9.66, 3.61, 9.07], [7.25, 8.27, 3.45], [1.5, 8.92, 7.55], [6.21, 7.24, 6.59], [3.87, 1.05, 5.94], [3.07, 7.34, 1.98], [6.95, 5.21, 3.2], [2.16, 3.97, 7.38], [10.74, 10.55, 2.97], [5.84, 2.08, 4.06], [8.11, 0.54, 9.81], [10.25, 4.0, 4.77], [5.05, 1.77, 8.43]], "O": [[0.4, 5.91, 4.18], [7.95, 0.15, 7.46], [9.24, 4.15, 6.77], [2.67, 4.2, 2.54], [5.56, 2.68, 6.3], [5.61, 9.28, 10.71], [8.58, 9.93, 2.5], [4.0, 4.89, 6.43], [6.22, 10.91, 3.32], [1.23, 9.71, 9.81], [3.73, 0.79, 3.78], [8.96, 4.01, 2.88], [7.85, 5.22, 8.77], [6.74, 5.05, 6.4], [7.73, 9.05, 5.85], [5.27, 3.51, 2.45], [1.47, 6.93, 6.44], [10.72, 1.99, 3.29], [1.27, 2.66, 0.09], [3.75, 3.45, 0.19], [2.93, 7.03, 4.22], [5.42, 4.23, 8.5], [4.92, 0.76, 10.27], [4.53, 5.71, 1.35], [8.1, 1.54, 2.67], [8.58, 6.85, 7.0], [10.23, 8.89, 6.88], [7.36, 2.68, 9.39], [5.56, 10.61, 6.15], [2.82, 2.42, 8.9], [2.0, 4.74, 9.63], [1.53, 6.55, 0.51], [9.79, 2.55, 0.84], [4.21, 8.33, 6.15], [4.22, 9.16, 3.58], [1.13, 7.26, 9.37], [6.89, 0.16, 0.82], [6.13, 9.19, 7.91], [3.19, 8.38, 11.03], [0.52, 8.83, 0.81], [9.62, 9.72, 10.22], [9.25, 7.46, 4.61], [5.57, 6.96, 4.32], [6.5, 4.66, 10.93], [4.36, 10.67, 1.51], [10.46, 1.57, 9.5], [0.59, 8.26, 4.03], [9.96, 6.87, 2.13], [7.0, 6.79, 1.3], [3.95, 8.47, 8.6], [5.24, 6.82, 10.19], [10.5, 5.34, 10.26], [3.36, 10.6, 7.45], [0.17, 0.35, 0.65]], "Si": [[2.51, 3.25, 10.2], [0.93, 5.84, 10.23], [1.58, 8.17, 10.75], [9.09, 8.15, 6.1], [4.32, 7.89, 4.59], [5.36, 4.18, 6.84], [5.39, 10.77, 0.25], [6.96, 10.15, 6.84], [9.44, 2.53, 2.49], [5.86, 6.08, 0.46], [4.01, 4.15, 1.68], [8.19, 5.27, 7.16], [1.43, 7.05, 4.89], [10.47, 7.16, 3.56], [10.93, 1.81, 10.99], [4.55, 9.54, 7.28], [7.54, 0.04, 2.35], [4.57, 10.69, 3.12], [6.77, 4.15, 9.41], [4.52, 8.27, 10.08], [11.04, 10.02, 10.85]]}}, "density": {"method": "The volume that VASP's r²SCAN+rVV10 gave after the learned potential's quench.", "known_error": "It was 4% from the measured density (root mean square) in 45 oxide glasses and dense films.", "g_per_cm3": 2.46}, "thermal_conductivity": {"method": "Calculated by the harmonic theory of Allen and Feldman, in r²SCAN+rVV10 without spin, by our plane-wave PAW DFT code. That relaxed the cell's atoms again at its volume, to 0.003 eV/Å, and found its force constants by perturbation theory, at 500 eV and Γ. They were interpolated to 4×4×4 wavevectors, with the long-ranged forces of the Born charges. A mode's diffusivity sums its couplings to the others by the heat flux, and we gave that sum's delta function a Gaussian's standard deviation of 1.1 meV, which is four spacings of the lower half of the modes. The modes have Bose–Einstein statistics, and the structure is frozen at every temperature. Anharmonicity, the long free paths of sound waves, any electrons' heat and a film's interfaces are left out.", "known_error": "It usually reads low, and it failed its check on films. For about 55 bulk oxide glasses at room temperature, it gave a median 0.8 of the measured value, and 0.65 to 1.1 for eight in ten. About a quarter of those were measured as diffusivities, which we multiplied by our own heat capacities. For 19 oxide and nitride films the median was 0.8 too, but that range was 0.5 to 1.6, and it predicted the changes between one laboratory's films no better than assuming none. In–Zn and In–Ga–Zn oxides read 0.45 to 0.75, and no oxide of Hf or Zr could be checked. Other temperatures are nearly unchecked, and the cold values can be much lower still, as Si₃N₄'s was at 100 K.", "at_300_k_w_per_m_k": 0.74, "along_x_y_and_z_at_300_k_w_per_m_k": [0.763, 0.786, 0.67], "by_temperature_w_per_m_k": {"100 K": 0.438, "150 K": 0.566, "200 K": 0.646, "250 K": 0.7, "300 K": 0.74, "400 K": 0.793, "500 K": 0.826, "600 K": 0.848}}, "dielectric_response": {"method": "Perturbation theory in r²SCAN+rVV10 by our DFT code, on a shifted 2×2×2 mesh, with the ions' part from the harmonic modes at Γ. One soft mode can dominate that part in a cell.", "known_error": "These weren't themselves checked against measurements. In 356 oxide cells both constants were a median 2% above those of a method in VASP, whose static constant erred by about 25% against measured oxides. That one was 1.6 to 1.8 times too high for five of nine films with much La or Zr, and only 0.4 to 0.6 of the four highest measured constants, those of Nb₂O₅, SrTa₂O₆, LaLuO₃ and a bismuth borate.", "electronic_dielectric_constant": 2.26, "static_dielectric_constant": 6.14, "mean_born_charges_e": {"Na": 1.05, "O": -1.58, "Si": 2.86}}, "run_times": ["r²SCAN+rVV10 relaxation, perturbation theory with a field and Allen–Feldman sums in our DFT code (99 atoms): 440 s on 16 vCPUs (AMD EPYC)."]}